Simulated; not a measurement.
{"formula": "C17H14BrNO4", "space_group": "P-1", "property": "spin–orbit splittings at the band edges", "method": {"name": "r²SCAN with spin–orbit coupling", "program": "dft", "known_error": "In our tests on 11 semiconductors with no atom heavier than tellurium, r²SCAN's split-off energies were typically 5% under the measured ones (in Carrier and Wei, arXiv:cond-mat/0403409), while its gaps are usually too narrow, and its spin splittings have had only one test against measurement (Sakano et al., arXiv:1205.3005)."}, "notes": ["The bands, and so the gap, were made self-consistent with spin–orbit coupling, with no atom moved.", "The crystal has an inversion, which with time reversal keeps every level twofold, so no band's spins are split.", "Coordinates of k are in the reciprocal axes of the conventional cell.", "The remaining notes are on the crystal's structure and ground state.", "In a crystal of molecules, the gap in r²SCAN+rVV10 was typically 35 to 45% narrower than by G₀W₀ in our tests."], "values": {"r²SCAN_gap_without_the_coupling_eV": 3.2, "r²SCAN_gap_with_the_coupling_eV": 3.2, "valence_top_at": "near k = (0.17, −0.42, 0.25)", "conduction_bottom_at": "near k = (0.25, 0, 0.08)", "valence_spin_splitting_meV": 0, "valence_spin_splitting_coefficient_α_eV_Å": 0, "conduction_spin_splitting_meV": 0, "conduction_spin_splitting_coefficient_α_eV_Å": 0}, "structure": {"cell": {"a": 8.598, "b": 8.959, "c": 10.292, "alpha": 91.28, "beta": 95.74, "gamma": 114.53}, "sites": [["C", "2i", 0.0233, 0.4851, 0.2258], ["C", "2i", 0.04, 0.5803, 0.3388], ["C", "2i", 0.0541, 0.9318, 0.8524], ["C", "2i", 0.1012, 0.0481, 0.7606], ["C", "2i", 0.1658, 0.5282, 0.1573], ["C", "2i", 0.1704, 0.9479, 0.9613], ["C", "2i", 0.197, 0.7142, 0.3811], ["C", "2i", 0.2734, 0.343, 0.4523], ["C", "2i", 0.2637, 0.1802, 0.7765], ["C", "2i", 0.3059, 0.3042, 0.6776], ["C", "2i", 0.3256, 0.6623, 0.2013], ["C", "2i", 0.3315, 0.0823, 0.9808], ["C", "2i", 0.3437, 0.5575, 0.0056], ["C", "2i", 0.3413, 0.7571, 0.3163], ["C", "2i", 0.3831, 0.1986, 0.8874], ["C", "2i", 0.4383, 0.6777, 0.1035], ["C", "2i", 0.4152, 0.1636, 0.2046], ["H", "2i", 0.0119, 0.0383, 0.6752], ["H", "2i", 0.0682, 0.449, 0.6059], ["H", "2i", 0.0712, 0.1715, 0.1585], ["H", "2i", 0.0981, 0.6179, 0.8082], ["H", "2i", 0.0871, 0.3715, 0.9837], ["H", "2i", 0.1765, 0.2775, 0.3704], ["H", "2i", 0.2306, 0.8452, 0.1061], ["H", "2i", 0.2669, 0.4585, 0.4788], ["H", "2i", 0.2965, 0.0823, 0.2427], ["H", "2i", 0.4023, 0.3688, 0.4282], ["H", "2i", 0.3796, 0.5273, 0.9143], ["H", "2i", 0.4105, 0.2807, 0.1839], ["H", "2i", 0.4604, 0.8619, 0.3519], ["H", "2i", 0.4747, 0.8145, 0.7232], ["O", "2i", 0.1279, 0.8301, 0.048], ["O", "2i", 0.2337, 0.2351, 0.5573], ["O", "2i", 0.3927, 0.4512, 0.7004], ["O", "2i", 0.4408, 0.0872, 0.089], ["N", "2i", 0.1827, 0.4662, 0.0393], ["Br", "2i", 0.209, 0.8453, 0.5334]], "relaxed_in": "r²SCAN+rVV10", "starting_structure": "a measured one from the Crystallography Open Database"}, "ground_state": {"method": "r²SCAN+rVV10", "program": "dft", "energy_above_hull_meV_per_atom": 262, "magnetic_order": "none"}, "notes_on_the_results": {"notes": ["Without the coupling, neither edge is a threefold level that lies clear of the other bands, so no split-off energy is given.", "The remaining notes are on the crystal's structure and ground state.", "Its volume ends 8% smaller than in the measured structure from which it began. The calculation leaves out thermal and zero-point expansion."]}, "run_times": {"this_property": ["r²SCAN single point, 2 runs (74 atoms): 22 s (18 k-points) and 35 s (60 k-points) on 16 vCPUs (Intel Xeon).", "r²SCAN single point with band energies, 3 runs (74 atoms, 18 k-points): from 22 s (bands at 15 k-points) to 43 s (bands at 65 k-points) on 16 vCPUs (Intel Xeon), summing to 96 s.", "r²SCAN+SOC single point with band energies (74 atoms, 18 k-points, with a search for the band edges over many further k-points): 70 s on 16 vCPUs (Intel Xeon).", "Together these used 59 vCPU-minutes."]}}